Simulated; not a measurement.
{"step": "Ir(EtCp)(CO)2* → Ir(cyclo[C(CHCH3)CHCHCHCH])(CO)2* + H*", "covered_by": "O*, 12 in the cell, or 7.4 a nm²", "abbreviations": {"EtCp": "ethylcyclopentadienyl, C7H9"}, "face": "Ir(111)", "about": "Part of a network of reactions for the thermal atomic layer deposition of Ir on itself. The slab was cut from the crystal at rev-vdW-DF2's lattice (a = 3.859 Å), and is 11.1 Å thick, with its lowest 67% of atoms held. In rev-vdW-DF2's tests of this slab with Cl, CO and an adatom, a finer k-mesh than the energies' moved an energy of adsorption by up to 0.02 eV (1.0%), a wider cell (where the site was the same) by 0.05 eV (2.3%), and more held layers by 0.06 eV (2.9%), where the percentages are of those energies' mean size.", "method": "Plane-wave PAW DFT in our DFT code. rev-vdW-DF2 made the structures and vibrations, from starts that learned potentials proposed, and r²SCAN+rVV10, optB88-vdW and RPBE are single points on those structures. optB88-vdW is close kin to rev-vdW-DF2, so their agreement shows little. RPBE has no dispersion, so it binds large fragments too weakly, to the slab and to each other. A star marks what is adsorbed. Energies are electronic, with no zero-point energy unless they say so. PET-MAD ran with D3 dispersion. The slab is Ir150, with its lowest 100 atoms held, in a cell of 1.61 nm² by 30 Å, with a dipole correction. Its k-mesh is 2×2 shifted for structures and 3×3 shifted for energies, which are extrapolated from a Gaussian smearing of 0.2 eV. Each energy had a search for lower electronic states. rev-vdW-DF2's also tested for a magnet, and the other methods have spin only where it found one. In a bond or a structure the slab's atoms are marked (s) and the layer's (l), and z is from the slab's highest atom under the layer alone. Atoms count as bonded within 1.22 times the sum of their covalent radii plus 0.1 Å, and hollows of different stacking aren't told apart. Wavenumbers are with the slab held still, so by the reduced mass the stretch of a bond to one of its atoms is too low, by up to about half where that atom is much the lighter. The layer is held still too, so the stretch of a heavy atom's bond to one of its light atoms can be several times too low. The layer's copies are spectators, and whatever the equation names is added to them. Every structure has that same count, which stay whole on the slab but are arranged anew, and its energy is taken against the layer alone, as its own search arranged it, which needn't be the lowest way. What is added can squeeze the spectators into the rest of a small cell, which can cost more than on a wide face at this coverage. Only a metal atom that is added, bare or in a complex, may bond to spectators, and not if one of its ligands is their like. Any other bond to one counts as another species, and so as another step. Whether such a layer would form, or last at a process's temperature, isn't tested here. Each reactant and product is at its lowest found, in a cell of its own with the whole layer. But Ir(EtCp)(CO)2* was sought by landing the free molecule, so a lower form may lie behind a barrier. A path may pass through such a form, and the values still count from the given one.", "the_layer_alone_in_rev-vdW-DF2": {"copies_by_their_bonds": {"O to 3 Ir": 12}}, "search": "The learned potential PET-MAD began 18 scans and 40 guesses with the bonds half made, tried tops in 80 further arrangements of the spectators, and refined the lowest. DFT tried 2 of its lowest paths, and a lower one may exist. Moves between sites, of the spectators too, are taken to be faster than the step.", "known_errors": ["Against 15 barriers of small molecules on Ru, Rh, Ir and NiAl, derived from measurements (three are those of functionals that match molecular beams, one of them RPBE), the mean absolute error was 0.41 eV (46% of the mean size) in rev-vdW-DF2, 0.50 (55%) in r²SCAN+rVV10, 0.35 (39%) in optB88-vdW and 0.16 (18%) in RPBE. On average rev-vdW-DF2 put the 7 from the gas 0.56 eV (77%) too low, the 5 splittings on the surface 0.29 eV (31%) too low and the 3 recombinations 0.28 eV (22%) too high. In rev-vdW-DF2, 29 differences between them of over 0.2 eV (0.87 on average) were 58% off, and 86% had the right sign. So rev-vdW-DF2 missed our pass mark (0.2 eV and 25%, with differences under 50% off and 85% right in sign). RPBE met it. Trends between faces are barely tested. No measured case had a halogen, a precursor or a large ligand, or was on Mo or a silicide.", "In all 26 whole reactions that were checked against tabulated enthalpies (of metal halides, carbonyls and RuO₄), all four methods put the way from the gaseous precursor to the film too far uphill, by a mean 1.6 to 1.9 eV a molecule (47% to 57% of the mean size). Their spread doesn't show this error, and how it's shared among the steps is unknown.", "That check is of clean faces. Among spectators only two values were checked, water's binding among O on Ru and CO's barrier to burning among O on Rh (with 0.44 of a layer, against the measured 0.5), and the mean absolute error was 0.18 eV (20% of the mean size) in rev-vdW-DF2, 0.33 (37%) in r²SCAN+rVV10, 0.18 (21%) in optB88-vdW and 0.27 (30%) in RPBE. These are too few for a pass.", "A lower arrangement may exist. A fragment that is no step's reactant has seldom had such a start.", "Of 161 random states and tops on covered faces, a search twice as long from another seed found one lower by over 0.1 eV for 29 (18%), by 1.12 eV at most, and only a higher one for 25. It found one for 1 of the 2 that had none.", "In 14 random cases with no spin in the narrower cells, VASP's r²SCAN+rVV10 gave the saddles' heights over their two ends within 0.008 eV of this program's on average (1.0% of their mean size), and 0.04 eV at worst."], "outcome": "The top is a saddle that was converged on DFT's forces, with a negative curvature along its mode. DFT relaxations from its two sides gave the structures before and after it. Those could stop at 0.05 eV/Å, so either may be a shelf and no true minimum.", "top_above_the_reactants_eV": {"covered": {"rev-vdW-DF2": 0.93, "r²SCAN+rVV10": 0.88, "optB88-vdW": 0.96, "RPBE": 1.3, "range": "0.42 eV, 41% of their mean size (0.08 eV without RPBE)"}, "clean": {"rev-vdW-DF2": 0.57, "r²SCAN+rVV10": 0.61, "optB88-vdW": 0.59, "RPBE": 0.62}}, "top_above_the_free_molecule_eV": {"covered": {"rev-vdW-DF2": -1.09, "r²SCAN+rVV10": -1.74, "optB88-vdW": -0.95, "RPBE": 1.95, "range": "3.69 eV, 258% of their mean size (0.79 eV without RPBE)", "signs": "differ, but only by RPBE's"}, "clean": {"rev-vdW-DF2": -3.07, "r²SCAN+rVV10": -3.6, "optB88-vdW": -2.99, "RPBE": -0.47}}, "rise_of_the_top_from_the_clean_face_eV": {"rev-vdW-DF2": 1.98, "r²SCAN+rVV10": 1.86, "optB88-vdW": 2.04, "RPBE": 2.41, "range": "0.55 eV, 27% of their mean size (0.18 eV without RPBE)", "signs": "agree"}, "entrance": "PET-MAD pressed the molecule through the layer onto the slab and lifted it off in several ways, and DFT relaxed only the highest point of the lowest one or two, with the height of its centre held and springs that keep its bonds from stretching far, which can raise it. A point whose layer then moved by over 0.8 Å is passed over, so the easiest way in may be lower. It lay 2.9 Å from the slab, and at -0.78 eV against the free molecule in rev-vdW-DF2. So no clear barrier over the gas was seen, but the potential may hide one further in.", "rates": {"about": "By transition-state theory, at kT/h over the highest in free energy of the top and the two sides, with no tunnelling, diffusion or count of equivalent paths. Where two fragments meet, a constant is per site, and is to be multiplied by both coverages. The adsorbate's atoms vibrate harmonically on a rigid slab, with imaginary modes and those under 50 cm⁻¹ raised to that, which understates the entropy of what is loosely bound. They leave out the layer's own vibrations and the entropy of its arrangements. The products apart have no energy here, so no rise to them is counted.", "°C": [200, 300, 400], "forward": {"rev-vdW-DF2_zero_point_change_to_the_top_eV": -0.16, "rev-vdW-DF2_prefactor_over_the_top_at_300_°C_per_s": "3.8e+12", "log10_rate_constant_per_s": {"rev-vdW-DF2": [4.3, 5.8, 6.8], "r²SCAN+rVV10": [4.8, 6.2, 7.2], "optB88-vdW": [4.0, 5.5, 6.6], "RPBE": [0.3, 2.5, 4.1], "range": [4.5, 3.7, 3.1], "range_without_RPBE": [0.8, 0.7, 0.6]}}, "from_the_gas": {"about": "Of an ideal gas that is trapped at every collision, and then either leaves or takes this step, on 15 sites a nm². It assumes a free way to where the path begins, which may be a ready hole in the layer, so the real chance may be orders of magnitude lower.", "collisions_per_site_and_s_at_10_Pa": [4400.0, 4000.0, 3700.0], "log10_chance_per_collision_if_the_way_in_is_free": {"rev-vdW-DF2": [0.0, 0.0, 0.0], "r²SCAN+rVV10": [0.0, 0.0, 0.0], "optB88-vdW": [0.0, 0.0, 0.0], "RPBE": [-26.6, -23.1, -20.6], "range": [26.6, 23.1, 20.6], "range_without_RPBE": [0.0, 0.0, 0.0]}}}, "in_rev-vdW-DF2": {"apart": {"Ir(EtCp)(CO)2*": "Ir to 3 Ir; C to 1 Ir (×4)"}, "along_the_path": {"before": {"eV_against_the_top_on_the_structures_mesh": -0.7, "parting_C6–H8_Å": 1.13, "bonded": "Ir to 3 Ir; C to 1 Ir (×3)"}, "top": {"eV_against_the_top_on_the_structures_mesh": 0.0, "parting_C6–H8_Å": 1.55, "bonded": "Ir to 3 Ir; C to 1 Ir (×4); H to 1 Ir"}, "after": {"eV_against_the_top_on_the_structures_mesh": -0.34, "parting_C6–H8_Å": 2.32, "bonded": "Ir to 3 Ir; C to 1 Ir (×4); H to 3 Ir"}}, "at_the_top": {"bonds_to_the_slab_Å": {"Ir1–Ir(s)": [2.6, 2.66, 2.78], "C6–Ir(s)": [2.4], "H8–Ir(s)": [1.69], "C10–Ir(s)": [2.14], "C12–Ir(s)": [2.21], "C20–Ir(s)": [2.03]}, "own_bonds_Å": {"C2–C6": 1.54, "C6–C9": 1.46, "C9–C10": 1.48, "C10–C12": 1.51, "Ir1–C14": 2.13, "C12–C14": 1.5, "Ir1–C16": 2.26, "C9–C16": 1.42, "C14–C16": 1.46, "Ir1–C18": 1.87, "C18–O19": 1.15, "Ir1–C20": 2.05, "C20–O21": 1.18}, "bader_charge_e": 0.22, "bader_charges_e": {"Ir1": 0.46, "C2": 0.02, "C6": -0.09, "C9": -0.0, "C10": -0.11, "C12": -0.07, "C14": -0.09, "C16": -0.1, "C18": 0.99, "O19": -1.08, "C20": 0.85, "O21": -1.07}, "work_function_eV": {"the_layer_alone": 6.26, "with_it": 5.3}, "wavenumbers_cm-1": "878i 57 69 69 84 94 95 138 145 170 226 233 246 251 262 350 372 409 431 434 459 472 480 493 530 541 628 638 648 755 780 842 866 895 931 948 950 969 1004 1009 1053 1072 1148 1185 1239 1260 1281 1323 1350 1395 1431 1437 1766 1829 2015 2938 2946 2998 3011 3027 3036 3078 3089", "to_the_nearest_spectators_Å": ["H5–O(l) 2.52", "H13–O(l) 2.61", "H3–O(l) 2.63"], "structure_Å": "Ir1 0.00 0.00 2.08; C2 5.24 -1.17 3.21; H3 5.38 -2.25 3.06; H4 5.00 -1.00 4.27; H5 6.18 -0.66 2.98; C6 4.09 -0.59 2.37; H7 4.02 0.49 2.54; H8 4.84 -1.29 1.21; C9 2.81 -1.27 2.53; C10 2.50 -2.62 2.02; H11 3.15 -3.42 2.40; C12 1.03 -2.83 2.27; H13 0.72 -3.83 2.59; C14 0.60 -1.72 3.18; H15 -0.08 -1.96 4.00; C16 1.72 -0.80 3.31; H17 1.84 -0.03 4.08; C18 -1.38 0.24 3.33; O19 -2.27 0.37 4.06; C20 0.28 2.03 2.08; O21 0.45 2.83 2.93; Ir(s) 1.40 -0.42 -0.14; Ir(s) 0.03 1.92 0.07; Ir(s) -1.34 -0.44 -0.10; Ir(s) 4.08 -0.41 -0.02; Ir(s) 2.75 -2.77 -0.10; Ir(s) 0.15 -2.71 0.25; O(l) 6.82 1.06 1.26; O(l) 0.00 -5.92 1.20; O(l) 6.87 -3.45 1.26"}}, "notes": ["In RPBE the reactant lies above the free molecule at this structure, so barriers and rates from that state mean little there."], "doubts": ["Some of these results are doubtful; see the notes after them."], "notes_on_the_results": {"doubts": ["Ir(EtCp)(CO)2* on the clean face has a ring that lies on the slab, and holds its Ir by only one carbon, so it's well on the way to splitting."]}, "run_times": ["a search for a fragment's layers with the learned potential PET-MAD (179 atoms): 2,130 s on 16 vCPUs (AMD EPYC).", "anneals by molecular dynamics, and relaxations with a learned potential, and not DFT (162 atoms): 146 s on one shared H100.", "relaxations with a learned potential, and not DFT (162 atoms): 1 s on one shared H100.", "rev-vdW-DF2 relaxation of a slab in our DFT code, 4 runs (162 atoms): 179 to 242 s each on 16 vCPUs (AMD EPYC).", "a run of our DFT code that needed more memory, 3 runs (162 to 183 atoms): 199 to 470 s each on 16 vCPUs (AMD EPYC, Intel Xeon).", "rev-vdW-DF2 single point on a slab in our DFT code, with a search for lower electronic states, 3 runs (162 to 183 atoms): 805 to 1,369 s each on 32 vCPUs (AMD EPYC, Intel Xeon).", "a search for a fragment's poses with the learned potential PET-MAD (171 atoms): 3,372 s on 16 vCPUs (AMD EPYC).", "a search for a step's saddles with the learned potential PET-MAD, 2 runs (171 to 183 atoms): 1,577 to 1,731 s each on 16 vCPUs (AMD EPYC).", "a search for a fragment's poses among spectators with the learned potential PET-MAD (183 atoms): 2,201 s on 16 vCPUs (Intel Xeon).", "rev-vdW-DF2 search for a saddle and its ends in our DFT code, with the learned potential PET-MAD choosing the steps (183 atoms): 4,434 s on 16 vCPUs (Intel Xeon).", "r²SCAN+rVV10 single point on a slab in our DFT code, with a search for lower electronic states, 2 runs (162 to 183 atoms): 582 to 1,540 s each on 16 vCPUs (AMD EPYC, Intel Xeon).", "optB88-vdW single point on a slab in our DFT code, with a search for lower electronic states, 2 runs (162 to 183 atoms): 304 to 315 s each on 16 vCPUs (AMD EPYC).", "RPBE single point on a slab in our DFT code, with a search for lower electronic states, 2 runs (162 to 183 atoms): 204 to 250 s each on 16 vCPUs (Intel Xeon).", "rev-vdW-DF2 single point on a slab in our DFT code, with a search for lower electronic states (162 atoms): 308 s on 16 vCPUs (Intel Xeon).", "rev-vdW-DF2 force constants of an adsorbate by finite differences in our DFT code, 4 runs (183 atoms): 1,613 to 5,927 s each on 16 vCPUs (AMD EPYC, Intel Xeon)."]}